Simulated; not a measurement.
{"formula": "BN", "space_group": "P6_3/mmc", "property": "point defect", "of": {"defect": "C on N's site"}, "method": {"name": "HSE06 supercell at one k-point, with the atoms held where r²SCAN+rVV10 left them after a search in PBEsol, and corrected for its size", "program": "VASP 6.6.1, with our DFT code for the band gap and the permittivities, and pydefect 0.10.1 for the correction", "known_error": "Only two deep acceptors' levels were checked, which were 0.06 and 0.13 eV deeper than measured; it binds localised holes less deeply than our study in r²SCAN, by up to 2 eV in the widest gaps."}, "notes": ["Charges from +1 to −1 were calculated, in a supercell of 80 atoms whose images lie 9.6 Å apart. There, at one mean-value k-point, away from Γ, VASP relaxed six defect structures with PBEsol, and then, with r²SCAN+rVV10, the best at each charge that the defect held. A relaxation stops, often at its first step in the second functional, once it is predicted to gain under 4 meV more in the first or 8 meV in the second, and that gain is counted. One that runs out of steps may have up to 50 meV left. The size correction (after Kumagai and Oba) uses a static permittivity of 2.6 to 6.0 by axis.", "Only the nearest neighbours are listed, so longer bonds may be left out.", "The remaining notes are on the crystal's structure and ground state.", "The gap in r²SCAN+rVV10 is typically 20 to 30% too narrow, by our tests."], "caution": "Some of these results are doubtful; see the notes after them.", "structure": {"cell": {"a": 2.499, "c": 7.006}, "sites": [["B", "2c", "1/3", "2/3", 0.25], ["N", "2b", 0, 0, 0.25]], "relaxed_in": "r²SCAN+rVV10", "starting_structure": "a calculated one from the Materials Project"}, "values": {"host_band_gap_eV": 4.76, "stable_charges": [0, -1], "further_charges_may_be_stable": true, "transition_levels": [{"charges": "0/-1", "above_valence_band_eV": 2.14, "below_conduction_band_eV": 2.62}]}, "ground_state": {"method": "r²SCAN+rVV10", "program": "our DFT code", "energy_above_hull_meV_per_atom": 14, "magnetic_order": "none"}, "notes_on_the_results": {"notes": ["The perfect crystal gains by a distortion that a defect or a carrier set off in another calculation, so it is probably unstable at 0 K, and these numbers are for the undistorted form.", "VASP then ran HSE06 on three of the defect's structures and on the perfect cell, with the atoms held. Those are the states that were stable in r²SCAN or might become so, and the hybrid hasn't tested any other charge. The valence-band top is the perfect cell's highest level, moved by r²SCAN's step from its k-point to the true top, and the gap of 4.8 eV is HSE06's by our DFT code.", "As the Fermi level rises through the gap, the defect's charge goes from 0 to −1. (0/−1) lies 2.14 eV above the valence-band top and 2.62 eV below the conduction-band bottom. No positive state was found to be stable in the gap (but no starting structure put a second hole into the first one's distortion).", "Counting from the valence-band top, the study from r²SCAN+rVV10's energies, in the same gap, has (0/−1) at 2.42 eV. That study's energy at a charge of 0 isn't plain r²SCAN's, whose self-interaction tends to spread a carrier. The trapped hole's energy is taken from its orbital, as calculated in the same structure without that carrier.", "At a charge of −1, it has 3 B at 1.46 Å, where N had 3 B at 1.44 Å. At a charge of 0, with one unpaired electron and 58% of the atoms' spin on one C, it has 3 B at 1.50 Å, where N had 3 B at 1.44 Å.", "With self-interaction taken out, the study in r²SCAN traps a hole 2.42 eV from the valence-band top, at a charge of 0. Methods can differ by half an eV or more on such a carrier, even on one structure.", "HSE06 often makes so wide a gap too narrow, by a few tenths of an eV or, in the widest, by over 2 eV, so levels may lie further from one edge or both than is given, and one just inside the true gap may be missed.", "The remaining notes are on the crystal's structure and ground state.", "The crystal lies 14 meV per atom above another structure of this formula, a measured one (COD 9008997) in space group P6_3/mmc too but with its atoms arranged differently."]}, "run_times": {"this_property": ["Our DFT code, r²SCAN single point, 2 runs (4 atoms): 4 s (324 k-points) and 4 s (1,350 k-points) on 4 vCPUs (AMD EPYC).", "Our DFT code, r²SCAN single point with band energies, 4 runs (4 atoms): from 4 s (324 k-points, bands at 154 k-points) to 4 s (576 k-points, bands at 4 k-points) on 4 vCPUs (AMD EPYC), summing to 16 s.", "Our DFT code, HSE06 single point with band energies (4 atoms, 192 k-points, bands at 3 k-points): 6 s on 16 vCPUs (AMD EPYC).", "Our DFT code, r²SCAN DFPT Γ-point phonons, permittivity and Born charges with their ground state (4 atoms, 324 k-points, 324-point k-mesh for the density and further k-points of its own for the field's response): 9 s on 4 vCPUs (AMD EPYC).", "pydefect, finite-size charge corrections, 12 runs: 2 to 3 s each on 4 vCPUs (AMD EPYC), summing to 26 s.", "Its runs, timed or not, include those on the perfect crystal, and the semilocal search for the defect's structures."]}}